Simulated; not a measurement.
{"formula": "Mg4P6N12S", "space_group": "I-43m", "property": "point defect", "of": {"defect": "S vacancy"}, "method": {"name": "HSE06 supercell at one k-point, with the atoms held where r²SCAN left them after a search in PBEsol, and corrected for its size", "program": "VASP 6.6.1, with our DFT code for the band gap and the permittivities, and pydefect 0.10.1 for the correction", "known_error": "Seven anion vacancies' levels were 0.5 eV from measured ones on average."}, "notes": ["VASP then ran HSE06 on six of the defect's structures and on the perfect cell, with the atoms held. Those are the states that were stable in r²SCAN or might become so, and the hybrid hasn't tested any other charge. The valence-band top is the perfect cell's highest level, moved by r²SCAN's step from its k-point to the true top, and the gap of 6.4 eV is HSE06's by our DFT code.", "Each charge's spin was chosen at a k-point that splits degenerate levels, and in PBEsol unless another came close there, so a higher one may be the true one.", "The remaining notes are on the crystal's structure and ground state.", "The gap in r²SCAN is typically 20 to 30% too narrow, by our tests."], "caution": "Some of these results are doubtful; see the notes after them.", "values": {"host_band_gap_eV": 6.35, "stable_charges": [2, 1, 0, -1, -2], "further_charges_may_be_stable": true, "transition_levels": [{"charges": "+2/+1", "above_valence_band_eV": 2.15, "below_conduction_band_eV": 4.2}, {"charges": "+1/0", "above_valence_band_eV": 2.7, "below_conduction_band_eV": 3.65}, {"charges": "0/-1", "above_valence_band_eV": 5.42, "below_conduction_band_eV": 0.93}, {"charges": "-1/-2", "above_valence_band_eV": 5.96, "below_conduction_band_eV": 0.39}]}, "structure": {"cell": {"a": 8.285}, "sites": [["Mg", "8c", 0.1713, 0.1713, 0.1713], ["P", "12d", 0.25, 0.5, 0], ["N", "24g", 0.1428, 0.1428, 0.4173], ["S", "2a", 0, 0, 0]], "relaxed_in": "r²SCAN", "starting_structure": "a measured one from the Crystallography Open Database"}, "ground_state": {"method": "r²SCAN", "program": "our DFT code", "energy_above_hull_meV_per_atom": 0, "magnetic_order": "none"}, "notes_on_the_results": {"notes": ["Charges from +2 to −4 were calculated, in a supercell of 92 atoms whose images lie 11.7 Å apart. There, at one mean-value k-point, away from Γ, VASP relaxed 22 defect structures with PBEsol, and then, with r²SCAN, the best at each charge that the defect held. A relaxation stops, often at its first step in the second functional, once it is predicted to gain under 4 meV more in the first or 8 meV in the second, and that gain is counted. One that runs out of steps may have up to 50 meV left. The size correction (after Kumagai and Oba) uses a static permittivity of 7.4.", "As the Fermi level rises through the gap, the defect's charge goes from +2 to +1, then 0, then −1, then −2. (+2/+1) lies 2.15 eV above the valence-band top and 4.20 eV below the conduction-band bottom. (+1/0) lies 2.70 eV above the valence-band top and 3.65 eV below the conduction-band bottom. (0/−1) lies 5.42 eV above the valence-band top and 0.93 eV below the conduction-band bottom. (−1/−2) lies 5.96 eV above the valence-band top and 0.39 eV below the conduction-band bottom.", "Counting from the valence-band top, the study from r²SCAN's energies, in the same gap, has (+2/+1) at 1.98 eV; (+1/0) at 2.69 eV; (0/−1) at 5.40 eV; (−1/−2) at 5.94 eV.", "At a charge of +2, its 4 nearest Mg (at first 2.46 Å away) move about 0.45 Å outwards. At a charge of +1, with one unpaired electron and 43% of the atoms' spin on four Mg, its 4 nearest Mg (at first 2.46 Å away) move about 0.15 Å outwards. At a charge of 0, its 4 nearest Mg (at first 2.46 Å away) move about 0.1 Å inwards. At a charge of −1, with one unpaired electron and 60% of the atoms' spin on four Mg, its 4 nearest Mg (at first 2.46 Å away) move about 0.25 Å inwards. At a charge of −2, with two unpaired electrons and 59% of the atoms' spin on four Mg, its 4 nearest Mg (at first 2.46 Å away) move about 0.4 Å inwards.", "The study in r²SCAN has these doubts, which the hybrid hasn't tested. With the Fermi level at the conduction-band bottom, N on S's site and a distant vacancy of N together cost 2.7 eV less, so there this vacancy may turn into such a pair.", "HSE06 often makes so wide a gap too narrow, by a few tenths of an eV or, in the widest, by over 2 eV, so levels may lie further from one edge or both than is given, and one just inside the true gap may be missed."]}, "run_times": {"this_property": ["Our DFT code, r²SCAN single point (23 atoms, 32 k-points): 11 s on 4 vCPUs (AMD EPYC).", "Our DFT code, HSE06 single point with band energies (23 atoms, 3×3×3 k-mesh, bands at 2 k-points): 33 s on 16 vCPUs (AMD EPYC).", "Our DFT code, r²SCAN single point with band energies (23 atoms, 4×4×4 k-mesh, bands at 4 k-points): 13 s on 4 vCPUs (AMD EPYC).", "Our DFT code, r²SCAN DFPT Γ-point phonons, permittivity and Born charges with their ground state (23 atoms, 32 k-points, further k-points of its own for the field's response): 92 s on 16 vCPUs (Intel Xeon).", "pydefect, finite-size charge corrections, 30 runs: 2 to 3 s each on 4 vCPUs, summing to 70 s.", "Its runs, timed or not, include those on the perfect crystal, and the semilocal search for the defect's structures."]}}